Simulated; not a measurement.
{"formula": "BaGdB12", "space_group": "P4/mmm", "property": "plasma frequency and Fermi velocity", "method": {"name": "r²SCAN", "program": "The DFT code and BoltzTraP2 26.3.1", "known_error": "In our tests on 28 metals, its plasma frequencies missed the measured ones by 13% in the median and were mostly too high, most of all in the magnets Fe and FeSn, at 1.7 and 2.6 times the measured."}, "notes": ["BoltzTraP2 interpolated the bands from 847 irreducible k-points. The sums over the Fermi surface are at 300 K, without spin–orbit coupling, averaged over magnetic domains. The plasma frequency is Drude's, unscreened. All electrons are taken to have one mean free path λ, which isn't calculated. Correlations that make electrons heavier are left out.", "These are the figures of the magnetic order that is given, and can change much with that order.", "The remaining notes are on the crystal's structure and ground state.", "r²SCAN can choose the wrong magnetic order in a metal."], "structure": {"cell": {"a": 4.176, "c": 8.364}, "sites": [["Ba", "1a", 0, 0, 0], ["Gd", "1b", 0, 0, 0.5], ["B", "2h", 0.5, 0.5, 0.1045], ["B", "2h", 0.5, 0.5, 0.4021], ["B", "8t", 0.2016, 0.5, 0.2559]], "relaxed_in": "r²SCAN", "starting_structure": "a calculated one, made by putting other elements into a structure from the Materials Project or the Crystallography Open Database and relaxing it with the learned potential PET-OMat"}, "values": {"plasma_frequency_eV": 3.44, "rms_fermi_velocity_1e5_m_per_s": 7.46, "resistivity_times_mean_free_path_1e-16_ohm_m2": 32.1, "lowest_plasma_frequency_eV": 2.69, "highest_plasma_frequency_eV": 3.76, "resistivity_times_mean_free_path_along_best_axis_1e-16_ohm_m2": 26.9, "resistivity_times_mean_free_path_along_worst_axis_1e-16_ohm_m2": 52.6}, "ground_state": {"method": "r²SCAN", "program": "dft", "energy_above_hull_meV_per_atom": 0, "magnetic_order": "antiferromagnetic"}, "notes_on_the_results": {"notes": ["The plasma frequency is 3.76 eV in the ab plane and 2.69 along c, with a root mean square of 3.44. On their own k-mesh, these sums have 0.085 states per eV and atom at the Fermi level.", "The resistivity times λ is 26.9 × 10⁻¹⁶ Ω m² in the ab plane and 52.6 along c, with a harmonic mean of 32.1."]}, "run_times": {"this_property": ["r²SCAN single point with band energies, 8 runs (28 atoms, 288 k-points, spin-polarised): from 27 s (bands at 129 k-points) to 92 s (bands at 320 k-points) on 16 vCPUs (Intel Xeon), summing to 8.7 min.", "BoltzTraP2, band interpolation and Boltzmann transport, 4 runs (28 atoms, 8 bands): from 5 s (129 irreducible k-points) to 9 s (847 irreducible k-points) on 4 vCPUs (AMD EPYC), summing to 27 s.", "Together these used 2.3 vCPU-hours."]}}